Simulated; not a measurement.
{"material": "amorphous SiO₂/largely crystalline HfO₂ with an oxide layer of 75% Sr and 25% Y", "family": "dipole layers between amorphous silica and largely crystalline hafnia", "design": {"dopant": "Y", "codopant": "Sr", "share": 75}, "added_cations_1e14_per_cm2": {"Sr": 5.44, "Y": 1.81}, "method": "Learned potentials made this structure. NEP89 quenched the two films, and PET-MAD relaxed them, and then, with every mass set to 25 u, melted the middle of the stack at 5000 K, held it at 3200 K for 4.5 ps, cooled it to 1400 K in 9 ps and then to 100 K, and relaxed it. r²SCAN at 500 eV (PAW, Γ point, dipole correction) then relaxed it for up to 12 steps, towards 0.12 eV/Å. Atoms tagged 0 stayed where the potentials put them, and those tagged 2 moved as one body. The undoped stacks' and crystalline oxides' values were calculated beforehand in the DFT code, with the same PAW files. A threshold shift is the vacuum step of a blank, which is the same stack with a layer of HfO₂, less this stack's.", "check_against_measurements": "This method missed its check: for six elements, differences between mean shifts were 0.32 V off, where 0.25 was allowed and predicting no change gives 0.44. That supports a large change's direction, and not its size. The other quantities are unchecked. Measured with Sr alone, in other stacks: the most negative of five caps of unknown dose (Kirsch et al., Applied Physics Letters, 2008), whose shifts were 0.25 to 0.6 V in size (Sivasubramani et al., VLSI Symposium 2007). Measured with Y alone, in other stacks: −0.14 V for 0.1 nm of its oxide, and −0.22 V for 0.7 nm (Zheng et al., IEEE Transactions on Electron Devices, 2022).", "limits": "There is no silicon channel, gate metal or fixed charge, and the layer was put at the interface by hand. The potentials have no explicit long-range electrostatics. PET-MAD's energies favour large dipoles more than r²SCAN's do, so it probably exaggerates differences between layers. The slab's free faces can set its gap. The melt's height is fixed by an assumed volume for each oxide, which the added thickness mostly repeats.", "note": "This is one small glass. Its step scatters from glass to glass by 0.6 to 1.2 V, depending on the layer, so only the mean of many is a prediction. A state's shares are as the DFT code divides it among the atoms, and another division would give other shares.", "zero_of_the_shifts": "The blank only adds HfO₂ to HfO₂, which should shift nothing, yet its vacuum step lies 0.26 ± 0.05 V from that of the stack with no layer, for an unknown cause. So the zero of these shifts is unsure by about that much, and those from the blank were mostly more negative than the measured ones.", "threshold_shift_of_all_cells_V": {"mean": -1.021, "standard_error": 0.069, "cells": 126, "mean_from_the_stack_with_no_layer": -0.76}, "r2SCAN": {"vacuum_step_hafnia_less_silica_eV": -0.001, "slab_gap_eV": 3.508, "highest_filled_state_shares": {"Si": 0.0, "O": 0.95, "Hf": 0.04, "Y": 0.0, "Sr": 0.01}, "lowest_empty_state_shares": {"Si": 0.3, "O": 0.66, "Hf": 0.0, "Y": 0.0, "Sr": 0.04}, "threshold_shift_V": -1.783, "largest_force_left_eV_per_angstrom": 2.285, "dopants": {"Sr": {"effective_coordination_number": 5.02, "oxygen_bond_angstrom": 2.514, "share_of_its_oxygens_on_Si": 0.63, "share_of_its_oxygens_on_Hf": 0.37}, "Y": {"effective_coordination_number": 5.48, "oxygen_bond_angstrom": 2.303, "share_of_its_oxygens_on_Si": 0.5, "share_of_its_oxygens_on_Hf": 0.58}}, "Si_O_Si_bridges": 41, "oxygens_on_one_Si": 14, "O_O_bonds": 0}, "structure_from_the_learned_potentials": {"cell_angstrom": [10.5, 10.5, 29.0], "elements": "Si Si Si O O Si O Si O O O O O Si O Si O Si O O O Si O O Si O O O O O Si Si Si O Si Si O Si O O O O Si O Si O O O O O Si Si O O O Si Si O O O Si O O Si O O O O O O O O O O Hf O Hf Hf Hf O O Hf O O O O O O Hf Hf O Hf Hf O O Hf Hf O O Hf Hf Hf O O O Hf O Hf O Hf Hf O O O O O Hf O O Hf O O O O O O O O O O Hf O O O O O Hf O O Hf O O O Hf Y O O Sr O O Sr Sr Sr O Sr Y O O O O Sr", "tags": "01111111100001010101110111110010001100111110011111000000000100001001011121112222112112211221212212122121211122121112112211112121121122212122222111111111111111111", "positions_angstrom": [[6.223, 4.49, 6.503], [6.266, 4.28, 9.676], [8.589, 2.431, 10.474], [9.234, 10.111, 13.374], [1.027, 3.036, 13.952], [9.888, 6.189, 10.497], [0.412, 5.182, 9.617], [2.577, 10.007, 12.65], [8.646, 6.47, 9.453], [4.187, 0.811, 5.853], [7.568, 8.087, 5.954], [6.368, 3.982, 8.031], [7.666, 4.291, 5.755], [6.195, 4.469, 15.174], [9.73, 7.758, 7.435], [8.119, 0.799, 13.258], [4.166, 2.169, 8.047], [2.457, 2.414, 13.58], [9.373, 4.705, 7.69], [8.611, 1.835, 11.968], [6.769, 10.433, 13.016], [5.529, 0.281, 11.908], [4.89, 8.663, 6.308], [4.242, 9.811, 12.371], [5.249, 7.326, 14.652], [6.11, 5.868, 9.826], [6.567, 10.37, 10.675], [6.325, 7.869, 13.57], [3.679, 10.112, 8.146], [10.27, 10.38, 7.163], [7.364, 0.036, 9.299], [9.988, 9.17, 8.177], [6.169, 7.696, 6.763], [6.127, 0.39, 8.328], [7.177, 7.103, 9.635], [4.995, 3.345, 12.394], [9.416, 6.224, 5.406], [9.2, 7.764, 5.901], [10.082, 2.915, 10.008], [5.438, 1.818, 12.402], [10.435, 2.876, 17.71], [1.802, 9.632, 11.198], [1.544, 8.318, 10.208], [8.571, 9.499, 8.854], [10.389, 3.931, 8.702], [5.899, 4.09, 13.55], [8.236, 1.389, 9.333], [7.64, 3.72, 10.338], [0.155, 7.612, 10.737], [6.194, 6.091, 15.259], [9.216, 4.729, 6.059], [3.746, 9.859, 6.526], [6.428, 7.874, 8.387], [5.076, 3.48, 5.898], [2.205, 9.547, 5.986], [0.645, 10.102, 5.83], [0.906, 2.618, 6.16], [0.977, 9.071, 8.797], [0.717, 1.18, 5.358], [5.143, 3.84, 10.806], [3.995, 2.358, 6.427], [5.842, 6.102, 6.465], [2.51, 2.918, 6.034], [4.596, 0.791, 8.809], [4.249, 0.913, 10.342], [0.59, 2.769, 7.78], [10.373, 3.712, 5.484], [2.816, 7.432, 10.144], [10.183, 8.895, 5.135], [7.108, 7.898, 10.99], [5.109, 3.983, 16.27], [3.985, 6.697, 13.855], [9.829, 4.653, 22.043], [8.09, 1.817, 14.469], [4.614, 4.861, 18.027], [1.01, 3.222, 19.948], [1.08, 0.518, 22.336], [6.329, 8.427, 23.433], [2.825, 3.18, 23.435], [6.329, 9.901, 22.044], [3.049, 3.54, 18.473], [6.449, 2.092, 19.683], [6.329, 1.928, 21.85], [1.191, 0.649, 20.196], [8.47, 8.024, 18.748], [4.577, 1.884, 23.808], [1.079, 1.889, 23.808], [4.551, 1.086, 20.057], [2.738, 1.992, 19.69], [9.829, 3.182, 23.436], [2.83, 9.903, 22.05], [9.83, 6.879, 19.705], [6.326, 3.179, 23.435], [3.034, 1.844, 14.979], [1.079, 7.137, 23.809], [9.832, 8.431, 23.437], [7.895, 9.942, 18.48], [2.829, 1.931, 21.85], [8.33, 9.864, 16.465], [4.579, 0.517, 22.335], [4.577, 5.765, 22.329], [9.954, 9.632, 15.347], [6.332, 7.177, 21.846], [4.544, 6.365, 20.114], [8.075, 1.884, 23.806], [1.185, 9.881, 18.427], [6.174, 6.173, 17.998], [9.892, 2.021, 19.658], [8.08, 7.134, 23.802], [1.078, 5.77, 22.332], [6.439, 7.176, 19.641], [1.075, 4.331, 23.862], [5.501, 3.736, 19.345], [8.232, 2.954, 19.144], [2.293, 1.074, 17.791], [4.578, 4.325, 23.856], [1.45, 2.336, 16.186], [1.167, 5.88, 20.182], [9.835, 1.933, 21.852], [2.83, 8.429, 23.435], [2.806, 6.103, 18.032], [1.526, 4.316, 16.338], [10.095, 5.827, 18.045], [8.017, 0.595, 20.245], [8.077, 4.326, 23.858], [8.049, 6.024, 20.284], [9.831, 9.903, 22.049], [0.756, 8.335, 19.651], [6.714, 1.095, 17.874], [6.328, 4.65, 22.043], [2.698, 7.284, 19.674], [0.821, 8.997, 16.67], [4.58, 7.132, 23.802], [2.828, 7.18, 21.848], [9.84, 7.183, 21.849], [4.691, 8.257, 15.837], [8.078, 5.765, 22.331], [6.127, 9.028, 18.98], [2.826, 4.653, 22.047], [8.079, 0.515, 22.335], [4.581, 9.574, 23.86], [8.078, 9.575, 23.861], [1.081, 9.579, 23.865], [1.162, 4.567, 18.311], [8.291, 8.064, 12.863], [10.416, 1.145, 15.707], [2.29, 1.143, 12.515], [8.241, 6.577, 16.598], [9.794, 0.377, 18.416], [7.74, 4.116, 15.622], [2.281, 7.297, 15.472], [9.334, 3.904, 13.587], [1.801, 1.276, 10.063], [9.429, 7.752, 14.74], [4.668, 7.22, 11.627], [8.5, 2.087, 16.64], [9.34, 5.77, 11.943], [1.948, 9.27, 13.885], [3.423, 3.464, 12.762], [3.026, 8.973, 18.697], [4.614, 10.152, 17.307]]}, "structure_after_r2SCAN": {"cell_angstrom": [10.5, 10.5, 29.0], "elements": "Si Si Si O O Si O Si O O O O O Si O Si O Si O O O Si O O Si O O O O O Si Si Si O Si Si O Si O O O O Si O Si O O O O O Si Si O O O Si Si O O O Si O O Si O O O O O O O O O O Hf O Hf Hf Hf O O Hf O O O O O O Hf Hf O Hf Hf O O Hf Hf O O Hf Hf Hf O O O Hf O Hf O Hf Hf O O O O O Hf O O Hf O O O O O O O O O O Hf O O O O O Hf O O Hf O O O Hf Y O O Sr O O Sr Sr Sr O Sr Y O O O O Sr", "tags": "01111111100001010101110111110010001100111110011111000000000100001001011121112222112112211221212212122121211122121112112211112121121122212122222111111111111111111", "positions_angstrom": [[6.223, 4.49, 6.503], [6.408, 4.263, 9.659], [8.672, 2.39, 10.387], [9.611, 9.927, 13.101], [1.103, 3.243, 13.361], [9.905, 6.237, 10.464], [0.381, 5.173, 9.638], [2.739, 10.03, 12.58], [8.69, 6.555, 9.414], [4.187, 0.811, 5.853], [7.568, 8.087, 5.954], [6.368, 3.982, 8.031], [7.666, 4.291, 5.755], [6.589, 4.292, 15.028], [9.73, 7.758, 7.435], [8.532, 0.634, 13.146], [4.166, 2.169, 8.047], [2.51, 2.517, 13.32], [9.373, 4.705, 7.69], [8.702, 1.695, 11.824], [7.105, 10.342, 13.115], [5.81, 0.128, 12.122], [4.89, 8.663, 6.308], [4.422, 9.759, 12.436], [5.498, 7.06, 14.558], [6.198, 5.844, 9.852], [6.629, 10.423, 10.71], [6.399, 7.86, 13.504], [3.679, 10.112, 8.146], [10.27, 10.38, 7.163], [7.368, 0.052, 9.296], [9.988, 9.17, 8.177], [6.169, 7.696, 6.763], [6.127, 0.39, 8.328], [7.204, 7.134, 9.637], [5.208, 3.209, 12.344], [9.416, 6.224, 5.406], [9.2, 7.764, 5.901], [10.173, 2.862, 9.982], [5.551, 1.655, 12.454], [10.901, 2.654, 17.644], [2.02, 9.519, 11.153], [1.643, 8.264, 10.138], [8.571, 9.499, 8.854], [10.389, 3.931, 8.702], [6.225, 3.897, 13.432], [8.231, 1.414, 9.226], [7.847, 3.769, 10.263], [0.266, 7.589, 10.736], [6.664, 5.931, 14.998], [9.216, 4.729, 6.059], [3.746, 9.859, 6.526], [6.428, 7.874, 8.387], [5.076, 3.48, 5.898], [2.205, 9.547, 5.986], [0.645, 10.102, 5.83], [0.906, 2.618, 6.16], [0.977, 9.071, 8.797], [0.717, 1.18, 5.358], [5.384, 3.661, 10.758], [3.995, 2.358, 6.427], [5.842, 6.102, 6.465], [2.51, 2.918, 6.034], [4.596, 0.791, 8.809], [4.126, 0.956, 10.284], [0.59, 2.769, 7.78], [10.373, 3.712, 5.484], [2.872, 7.332, 9.995], [10.183, 8.895, 5.135], [7.133, 7.94, 10.978], [5.459, 3.856, 16.089], [4.254, 6.368, 13.786], [10.35, 4.368, 21.837], [8.691, 1.65, 14.334], [5.025, 4.565, 17.917], [1.615, 2.975, 19.806], [1.602, 0.233, 22.13], [6.85, 8.141, 23.227], [3.346, 2.894, 23.229], [6.85, 9.615, 21.838], [3.326, 3.048, 17.837], [6.941, 1.789, 19.507], [6.85, 1.642, 21.644], [1.773, 0.412, 19.981], [8.996, 7.769, 18.472], [5.098, 1.598, 23.602], [1.6, 1.603, 23.602], [5.054, 0.65, 19.905], [3.336, 1.726, 19.485], [10.35, 2.896, 23.229], [3.352, 9.618, 21.843], [10.313, 6.673, 19.515], [6.847, 2.893, 23.229], [3.226, 1.958, 14.663], [1.6, 6.851, 23.603], [10.353, 8.145, 23.231], [8.451, 9.696, 18.223], [3.35, 1.645, 21.644], [8.984, 9.851, 16.221], [5.1, 0.231, 22.129], [5.098, 5.479, 22.122], [10.676, 9.445, 15.019], [6.853, 6.891, 21.64], [5.054, 6.06, 19.897], [8.596, 1.598, 23.6], [1.675, 9.58, 18.231], [6.682, 5.732, 17.853], [10.426, 1.799, 19.519], [8.601, 6.848, 23.596], [1.599, 5.484, 22.126], [6.945, 6.872, 19.429], [1.596, 4.045, 23.656], [5.527, 3.221, 19.282], [8.685, 2.737, 19.203], [2.903, 0.66, 17.63], [5.099, 4.039, 23.65], [2.161, 2.141, 16.343], [1.638, 5.624, 19.987], [10.356, 1.647, 21.645], [3.351, 8.143, 23.229], [3.276, 5.747, 17.921], [1.843, 4.162, 16.12], [10.58, 5.613, 17.86], [8.492, 0.246, 20.025], [8.598, 4.04, 23.651], [8.568, 5.784, 20.077], [10.352, 9.618, 21.842], [1.267, 8.095, 19.512], [7.25, 0.843, 17.691], [6.849, 4.365, 21.837], [3.184, 7.017, 19.528], [1.274, 8.642, 16.508], [5.102, 6.846, 23.596], [3.349, 6.894, 21.642], [10.361, 6.897, 21.643], [4.913, 7.806, 15.847], [8.599, 5.48, 22.124], [6.682, 8.7, 18.706], [3.347, 4.367, 21.84], [8.6, 0.229, 22.129], [5.102, 9.288, 23.654], [8.599, 9.29, 23.655], [1.602, 9.293, 23.659], [1.591, 4.345, 18.185], [8.44, 7.903, 12.859], [11.18, 0.932, 15.584], [2.386, 1.117, 12.386], [8.745, 6.26, 16.408], [10.337, 0.166, 18.265], [8.11, 3.92, 15.479], [2.578, 6.626, 15.515], [9.458, 3.868, 13.34], [1.794, 1.192, 9.995], [9.8, 7.615, 14.583], [4.698, 7.169, 11.585], [9.157, 1.713, 16.431], [9.273, 5.912, 11.906], [2.027, 9.312, 13.813], [3.64, 3.479, 12.584], [3.512, 8.658, 18.543], [5.117, 9.773, 17.206]]}, "run_times": ["melt and quench of 2 cells with the learned potential PET-MAD, 64 runs (161 atoms): 2,506 to 7,075 s each on 4 vCPUs (AMD EPYC, Intel Xeon).", "r²SCAN relaxation, 128 runs (161 atoms): 135 to 1,122 s each on 16 vCPUs (AMD EPYC, Intel Xeon).", "HSE06 single point, 4 runs (161 atoms): 545 to 1,214 s each on 16 vCPUs (AMD EPYC, Intel Xeon)."]}